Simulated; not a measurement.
{"material": "amorphous W₇₁Ni₂₂Pt₇", "family": "amorphous metals", "design": {"base": "W", "second": "Ni", "second_percent": 22, "third": "Pt", "third_percent": 7, "fourth": null, "fourth_percent": 0}, "nominal_atomic_percent": {"Ni": 22.0, "Pt": 7.0, "W": 71.0}, "method": "The learned potential PET-MAD-S 1.6 cooled 6 melts of about 100 atoms (starting temperature 2700 to 3000 K) at 22 to 23 K/ps, with its pressure corrected to DFT's, to 45% of their starting temperature, and then to 300 K in a few ps. r²SCAN then relaxed each glass's atoms and volume at 0 K. So fast a quench leaves more disorder than a real glass has, and the composition may really crystallise or unmix. VASP then calculated the cells in r²SCAN at one k-point, without spin. A cell counts as relaxed if no force is over 0.15 eV/Å. For the moduli, our DFT code relaxed the atoms of each cell further, to a tolerance of 0.01 eV/Å, in r²SCAN at one k-point, at VASP's volume and with spin treated as in VASP. In the cells that gave moduli, atoms moved by up to 0.41 Å, so some of the moduli are of a slightly different structure from the other values'. Our DFT code then relaxed the atoms again under each of six strains, at ±1%. A cell gives no moduli if an atom then moves by over 0.15 Å. The cells that stay elastic may be stiffer than the others. One k-point is coarse for a metal, so a finer mesh could move the moduli either way. The moduli are Voigt's averages, an upper bound. Neighbours are counted within the mean of their solid-angle shells, and their means are over the atoms. The mean bond length averages each kind of bond's median. The formation energy is from the elements' crystals and molecules, whose runs had their own cutoff and k-meshes, with no correction.", "check_against_measurements": {"summary": "Against measurements on amorphous metals, this method's mean error, and its root-mean-square error in a change, were: density 3% high and 9% (31 cases); Young's modulus 9% low and 17% (58 cases, and 2 with no value). Over amorphous materials of all sorts, they were 1% high and 2% for 50 bond lengths, and 1% high and 13% for 53 coordination numbers. No formation energy or thermal conductivity was compared. Magnetisations were compared almost only for alloys rich in Fe, Co and Ni. The spins start parallel, so a dilute alloy can keep a moment here and really be no ferromagnet, as Co₄₅Y₅₅ did, with 0.12 T. Moduli for which DFT relaxed the atoms under strain, as here, weren't compared with measurements. In those that were, a learned potential proposed how the atoms shift, which relaxes them less fully, and so gives stiffer values. So this record's method is probably further below measured moduli, on average, than that comparison shows.", "properties": {"density": {"bar": "missed, with an error in a change of 9%, against a bar of 5.5% and 80% for predicting no change", "least_change_taken_as_resolved": "10%"}, "Young's modulus": {"bar": "unchecked", "least_change_taken_as_resolved": "22%"}}}, "density_g_per_cm3": {"mean": 17.373, "standard_error": 0.021, "cells": 5}, "youngs_modulus_gpa": {"mean": 171.1, "standard_error": 2.555, "cells": 4}, "mean_coordination": {"mean": 12.512, "standard_error": 0.042, "cells": 5}, "mean_bond_length_angstrom": {"mean": 2.78, "standard_error": 0.003, "cells": 5}, "formation_energy_ev_per_atom": {"mean": 0.263, "standard_error": 0.005, "cells": 5}, "reuss_lower_bound_on_youngs_modulus_gpa": 161.425, "neighbours": {"Ni": {"Ni": {"number": 1.891, "median_distance_angstrom": 2.506}, "Pt": {"number": 0.782, "median_distance_angstrom": 2.607}, "W": {"number": 8.664, "median_distance_angstrom": 2.674}}, "Pt": {"Ni": {"number": 2.457, "median_distance_angstrom": 2.607}, "Pt": {"number": 0.514, "median_distance_angstrom": 2.741}, "W": {"number": 8.971, "median_distance_angstrom": 2.8}}, "W": {"Ni": {"number": 2.685, "median_distance_angstrom": 2.674}, "Pt": {"number": 0.885, "median_distance_angstrom": 2.8}, "W": {"number": 9.363, "median_distance_angstrom": 2.863}}}, "notes_on_the_results": {"remarks": ["Cell 1 gave no elastic constants. An atom moved by over 0.15 Å under a strain of 1%, which doesn't count as elastic.", "Cell 3 gave no relaxation. The relaxation stalled."]}, "run_times": ["tight r²SCAN relaxation in our DFT code, 5 runs (100 atoms): 43 to 119 s each on 16 vCPUs (AMD EPYC, Intel Xeon).", "r²SCAN relaxations in our DFT code at a strain of each sign, 25 runs (100 atoms): 80 to 263 s each on 16 vCPUs (AMD EPYC, Intel Xeon)."]}